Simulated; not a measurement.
{"formula": "BaV10O15", "space_group": "Cmce", "property": "core-level binding energy in X-ray photoemission", "of": {"line": "Ba 3d5/2"}, "method": {"name": "r²SCAN+U (U = 1 eV on V) without the valence electrons' spin–orbit coupling, with a core electron taken out of one atom in a supercell of 104 atoms, and the valence electrons relaxed (ΔSCF)", "program": "dft", "known_error": "We have set no line with a U against a measurement. Without one, r²SCAN's own energies in crystals with a gap were usually too high, by up to 1.3 eV for a 1s line and 3.8 for others."}, "notes": ["The spins were started in the crystal's antiferromagnetic order.", "Counted from the valence band's top, an energy tells as much of that top as of the atom's charge, and a spectrum that is counted from the Fermi level would lie higher.", "The energies are the calculation's own, with no measured line to set their scale. In the supercell, the DFT code's search for a lower state of the electrons was off. Satellites, vibrations and surfaces are left out.", "The remaining notes are on the crystal's structure and ground state.", "In our tests on oxides, the gap in r²SCAN with a U missed measured ones by 0.5 eV on average, and was about as often too wide as too narrow.", "r²SCAN+U can choose the wrong magnetic order, or give one to a crystal that really has none."], "caution": "The crystal's structure or ground state is in some doubt; see the notes after the results.", "structure": {"cell": {"a": 11.58, "b": 10.174, "c": 9.547}, "sites": [["Ba", "4a", 0, 0, 0], ["V", "8f", 0, 0.1773, 0.3687], ["V", "16g", 0.1248, 0.0861, 0.6416], ["V", "16g", 0.2442, 0.166, 0.1186], ["O", "4b", 0.5, 0, 0], ["O", "8d", 0.2601, 0, 0], ["O", "8e", 0.25, 0.3223, 0.25], ["O", "8f", 0, 0.1573, 0.7542], ["O", "16g", 0.123, 0.2381, 0.5032], ["O", "16g", 0.1258, 0.0866, 0.2578]], "relaxed_in": "r²SCAN+U (U = 1 eV on V)", "starting_structure": "a measured one from the Crystallography Open Database"}, "values": {"binding_energy_from_the_valence_band_top_eV": 778.93, "counted_from": "the valence band's top"}, "ground_state": {"method": "r²SCAN+U", "program": "dft", "energy_above_hull_meV_per_atom": 0, "magnetic_order": "antiferromagnetic", "kind_of_order_is_decided_in_this_method": false}, "notes_on_the_results": {"notes": ["The same calculation in plain r²SCAN gives 779.15 eV.", "The hole leaves the supercell charged. The DFT code adds 0.22 eV for its periodic images, with the electrons' permittivity of 7.5 to 11.9 that it gives in PBEsol+U.", "The remaining notes are on the crystal's structure and ground state.", "The magnetic order is undecided, since the lowest states are too close to rank with confidence.", "In its magnetic order, a distortion strains the crystal by up to 0.3% and shifts atoms by up to 0.01 Å, which is averaged out in the structure that is given."]}, "run_times": {"this_property": ["r²SCAN+U single point (52 atoms, 16 k-points, spin-polarised): 29 s on 16 vCPUs (AMD EPYC).", "PBEsol+U DFPT permittivity and Born charges with their ground state (52 atoms, 60 k-points, 96-point k-mesh for the field's response in a reduced basis, spin-polarised): 43 min on 32 vCPUs (Intel Xeon).", "pydefect, image-charge correction: 2 s on 4 vCPUs (AMD EPYC).", "r²SCAN+U ΔSCF core-level binding energy from a ground state and a core-hole run (104 atoms, 8 k-points, spin-polarised): 9.2 min on 16 vCPUs (AMD EPYC).", "r²SCAN single point (52 atoms, 16 k-points, spin-polarised): 81 s on 16 vCPUs (AMD EPYC).", "r²SCAN ΔSCF core-level binding energy from a ground state and a core-hole run (104 atoms, 8 k-points, spin-polarised): 16 min on 16 vCPUs (AMD EPYC).", "Together these used 30 vCPU-hours."]}}